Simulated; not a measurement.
{"formula": "Co2Pt", "space_group": "Pnma", "property": "relaxed structure and formation energy", "method": {"name": "r²SCAN", "program": "dft", "known_error": "On magnetic metals in our tests, it missed measured formation enthalpies by 0.08 eV per atom and volumes by 2% on average. Its competing phases and elements may have used one too. Put on one zero, their energies agreed within 0.13 meV per atom in nine of ten, but about one magnetic run in fifty ended in another state."}, "notes": ["A learned potential took the relaxation's first steps, and DFT finished it. No distortion of lower symmetry was looked for, except any that an order of spins or orbitals brings, so the crystal may be unstable against one.", "The values with spin–orbit coupling rest on a further run, with no atom moved and the spins started along c. All the others leave it out.", "The hull is built from a list of measured and predicted phases of these elements, in the same method. Most of those were relaxed by a learned potential and then loosely by DFT, which in a few left the potential's cell as it was.", "In our tests the cohesive energies of 22 transition metals missed by 0.4 eV per atom on average, and a compound carries its elements' errors in proportion.", "The states at the Fermi level are averaged over about 0.1 eV.", "A label such as Co1 counts that element's sites, in the structure's order.", "The formation energy is relative to ferromagnetic fcc Co (lower in r²SCAN than its usual form) and fcc Pt.", "Our list of phases has no other structure of this formula, so none was compared.", "r²SCAN puts the magnetic metals Cr, Fe and Co too low in energy beside many of their compounds, so one that has been made can seem unstable, most of all where that element is among its competing phases. In our tests, the formation energies of CoSb, Co₂P, Zr₂Co, HfCo₂, FeGe, FeSi and Cr₃Si lay about 0.1 to 0.2 eV per atom above measured ones, but those of Pt's alloys with Cr or Fe (CrPt₃, FePt, FePt₃ and Fe₃Pt) lay about as far below.", "r²SCAN can give a metal moments that are too large, or that the real one lacks, and can choose the wrong order."], "structure": {"cell": {"a": 5.188, "b": 3.75, "c": 7.731}, "sites": [["Co", "4c", 0.1098, 0.25, 0.2415], ["Co", "4c", 0.12, 0.25, 0.9198], ["Pt", "4c", 0.1333, 0.25, 0.5884]], "relaxed_in": "r²SCAN", "before_relaxation": {"source": "a calculated one from the Alexandria database", "space_group": "Pnma", "cell": {"a": 5.229, "b": 3.74, "c": 7.796}, "sites": [["Co", "4c", 0.1145, 0.25, 0.2438], ["Co", "4c", 0.1199, 0.25, 0.9196], ["Pt", "4c", 0.1342, 0.25, 0.5894]]}}, "values": {"formation_energy_eV_per_atom": -0.084, "energy_above_hull_meV_per_atom": 40, "cohesive_energy_eV_per_atom": 5.13, "band_gap_eV": 0.0, "states_at_fermi_level_per_eV_per_atom": 0.74, "unenhanced_sommerfeld_coefficient_mJ_per_K2_per_mol_of_atoms": 1.75, "density_g_per_cm3": 13.82, "volume_Å3_per_atom": 12.53, "magnetic_order": "ferromagnetic", "kind_of_order_is_decided_in_this_method": true, "net_moment_μB_per_formula_unit": 4.26, "formation_energy_with_spin_orbit_eV_per_atom": -0.077, "band_gap_with_spin_orbit_eV": 0.0, "states_at_fermi_level_with_spin_orbit_per_eV_per_atom": 0.76, "dimensions_of_bonding": 3, "is_polar": false, "nearest_neighbours_Å": {"Co–Co": 2.49, "Co–Pt": 2.53}, "neighbours": {"Co1": "7 Co at 2.49 to 2.72 Å and 5 Pt (2 at 2.59, 2 at 2.61 and 1 at 2.68 Å) [cuboctahedron]", "Co2": "7 Co at 2.49 to 2.72 Å and 5 Pt at 2.53 to 2.66 Å [cuboctahedron]", "Pt": "10 Co at 2.53 to 2.68 Å and 2 Pt at 2.70 Å [cuboctahedron]"}, "lowest_mixture_of_other_formulas": [{"formula": "Co3Pt", "space_group": "P6_3/mmc", "share_of_atoms": 0.8, "formation_energy_eV_per_atom": -0.117, "structure_is_from": "the Materials Project"}, {"formula": "CoPt2", "space_group": "I4/mmm", "share_of_atoms": 0.2, "formation_energy_eV_per_atom": -0.152, "structure_is_from": "Alexandria"}], "energy_above_that_mixture_meV_per_atom": 40}, "notes_on_the_results": {"notes": ["The relaxed crystal is itself among the listed phases, one from Alexandria."]}, "run_times": {"relaxation_and_ground_state": ["The learned potential PET-OMat, first guess at the structure, which DFT may not use (12 atoms): 10 s on 4 vCPUs (AMD EPYC).", "r²SCAN single point, 2 runs (12 atoms): 16 s (288 k-points, light settings) and 20 s (72 k-points, spin-polarised) on 4 vCPUs (AMD EPYC).", "r²SCAN single point, 21 runs (spin-polarised): from 14 s (12 atoms, 288 k-points, light settings) to 2.4 min (48 atoms, 160 k-points) on 16 vCPUs (AMD EPYC), summing to 13 min.", "r²SCAN relaxation, 6 runs (spin-polarised): from 22 s (12 atoms, 240 k-points, 6 steps) to 5.8 min (48 atoms, 72 k-points, 8 steps) on 16 vCPUs (AMD EPYC), summing to 13 min.", "r²SCAN single point (12 atoms, 288 k-points, spin-polarised, light settings): 43 s on 16 vCPUs (AMD EPYC).", "r²SCAN single point with band energies (12 atoms, 600 k-points, bands at 250 k-points, spin-polarised): 43 s on 16 vCPUs (AMD EPYC).", "r²SCAN single point with density of states (12 atoms, 128 k-points, 1,024-point k-mesh for the density of states, spin-polarised): 22 s on 16 vCPUs (AMD EPYC).", "r²SCAN+SOC single point with density of states (12 atoms, 128 k-points, 1,024-point k-mesh for the density of states): 5.2 min on 16 vCPUs (AMD EPYC).", "Together these used 8.9 vCPU-hours."]}}